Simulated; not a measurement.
{"formula": "La8CoPt2", "space_group": "C2/m", "property": "magnetic moments under pressure", "method": {"name": "r²SCAN, from cells of slightly less and more volume with the shape and atoms relaxed, at 0 K", "program": "dft", "known_error": "In our tests of r²SCAN on three strongly magnetic metals, the net moment's fall with pressure was within 12% of the measured one in two of them, but three times too small in YFe₂, and in 29 crystals whose d ln m/d ln V was 1 or more, another meta-GGA found no magnetic order in half, and typically differed by a factor of two in the rest."}, "notes": ["The values leave out spin–orbit coupling.", "The remaining notes are on the crystal's structure and ground state.", "r²SCAN puts the magnetic metals Cr, Fe and Co too low in energy beside many of their compounds, so one that has been made can seem unstable, most of all where that element is among its competing phases."], "caution": "Some of these results are doubtful; see the notes after them.", "structure": {"cell": {"a": 19.282, "b": 3.966, "c": 9.25, "beta": 94.01}, "sites": [["La", "4i", 0.0946, 0, 0.5405], ["La", "4i", 0.1561, 0, 0.9763], ["La", "4i", 0.2784, 0, 0.6635], ["La", "4i", 0.4912, 0, 0.8094], ["Co", "2a", 0, 0, 0], ["Pt", "4i", 0.3315, 0, 0.2636]], "relaxed_in": "r²SCAN", "starting_structure": "a calculated one from the Alexandria database"}, "values": {"log_moment_slope_with_log_volume": null, "hydrostatic_bulk_modulus_GPa": 28.3}, "ground_state": {"method": "r²SCAN", "program": "dft", "energy_above_hull_meV_per_atom": 50, "magnetic_order": "ferrimagnetic"}, "notes_on_the_results": {"notes": ["With 2% less and more volume (steps of 0.02 in ln V), and the shape and atoms relaxed, in the same magnetic order, the pressure changes by +0.58 and −0.55 GPa, which is a bulk modulus of 28.3 GPa. Each 1% of volume changes a by 0.40%, b by 0.18% and c by 0.41%, and the angles too.", "The integral of the spin density's size, which is 0.35 μB per atom, changes by −3.34% when squeezed and by +1.26% when stretched. Those make no single slope, as where the spin state changes. The squeezed side alone gives a d ln m/d ln V of 1.67 and the stretched side 0.63, and neither counts as a result.", "The remaining notes are on the crystal's structure and ground state.", "DFT often gives a metal weak moments that the real one lacks, so this one's may not be real."]}, "run_times": {"this_property": ["r²SCAN relaxation in a fixed cell, 10 runs (11 atoms, 270 k-points, spin-polarised): from 1.9 min (3 steps) to 17 min (8 steps) on 16 vCPUs, summing to 77 min."]}}